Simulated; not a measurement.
{"formula": "Y5Co2Te2", "space_group": "Cmcm", "property": "orbital make-up of the electronic states", "method": {"name": "r²SCAN+rVV10, with Löwdin's projections of the states", "program": "our DFT code", "known_error": "In our tests on 61 crystals, our DFT code and VASP agreed within 0.05 eV on a centre and 1 point on a share nine times in ten, but another choice of orbitals often changes a share by 10 to 60% of itself, and typically moves a centre by 0.1 eV, or by 0.3 for an early metal's d and 0.7 for a metal's p."}, "notes": ["Our DFT code projects the states on free atoms' orbitals, made orthogonal by Löwdin's method, and our own script averages over energy, so counts and shares are approximate.", "A shell's centre is the mean energy of the middle 80% of its filled states, over all its element's atoms, and its marks are the means around their 10% and 90% points. Its count includes its share of the bonds, so a formally empty shell has one too.", "Energies are from the Fermi level, and states are counted down to −12 eV, or −17 for Y 4d, Te 5s and Te 5p. A shell may have gaps between its marks, so its centre is a mean and needn't be a level. Weight in a distant band can pull a mark far out, and the centre too.", "Densities of states are of both spins, and are converged to about 5%, except beside narrow peaks and in dips. Those at the Fermi level are averaged over about 0.1 eV, so beside a steep edge they take in its tail.", "The rest of the states lies in shells that aren't named, such as most elements' outer s, or in no orbital, as between the atoms. Most metals' empty p shells aren't projected on, so their neighbours' counts and shares take in part of that weight.", "The d shell of Y is wide enough to take in part of the neighbours' states, so its weight in the filled states and at the Fermi level can be too high.", "These states are calculated without spin–orbit coupling, which would split Te 5p.", "The remaining notes are on the crystal's structure and ground state.", "r²SCAN+rVV10 can give a metal moments that are too large, or that the real one lacks, and can choose the wrong order."], "values": {"filled_shells": {"Y 4d": {"electrons_per_atom": 2.1, "centre_eV": -2.03, "lower_mark_eV": -5.6, "upper_mark_eV": -0.3}, "Co 3d": {"electrons_per_atom": 7.8, "centre_eV": -2.27, "lower_mark_eV": -3.7, "upper_mark_eV": -1.0}, "Te 5s": {"electrons_per_atom": 1.7, "centre_eV": -12.47, "lower_mark_eV": -12.9, "upper_mark_eV": -10.9}, "Te 5p": {"electrons_per_atom": 4.5, "centre_eV": -4.18, "lower_mark_eV": -5.4, "upper_mark_eV": -2.4}}, "states_at_the_fermi_level_per_eV_per_atom": 0.65, "mean_states_per_eV_per_atom_in_ranges_from_the_fermi_level": {"−1.5 to 0 eV": 0.75, "−0.3 to 0 eV": 0.63, "0 to 0.3 eV": 0.63, "0 to 1.5 eV": 0.92}, "shares_at_the_fermi_level_percent": {"Y 4d": 68, "Co 3d": 17, "Te 5p": 3, "the rest": 12}, "states_at_the_fermi_level_per_eV_per_atom_of_its_element": {"Y 4d": 0.8, "Co 3d": 0.49, "Te 5s": 0.009, "Te 5p": 0.075}}, "structure": {"cell": {"a": 3.956, "b": 15.111, "c": 14.981}, "sites": [["Y", "4c", 0, 0.1037, 0.25], ["Y", "8f", 0, 0.2442, 0.6269], ["Y", "8f", 0, 0.4614, 0.1205], ["Co", "4c", 0, 0.3272, 0.25], ["Co", "4c", 0, 0.9029, 0.25], ["Te", "8f", 0, 0.1168, 0.0389]], "relaxed_in": "r²SCAN+rVV10", "starting_structure": "a calculated one from the Materials Project"}, "ground_state": {"method": "r²SCAN+rVV10", "program": "our DFT code", "energy_above_hull_meV_per_atom": 0, "magnetic_order": "ferrimagnetic"}, "notes_on_the_results": {"notes": ["Within 1.5 eV of the Fermi level the density of states, per eV and atom and averaged over about 0.1 eV, is highest (1.24) at +0.70 eV. Within 1.5 eV of the Fermi level it is lowest (0.51) at the lower end of that range."]}, "run_times": {"this_property": ["Our DFT code, r²SCAN+rVV10 single point with density of states (18 atoms, 243 k-points, 1,445-point k-mesh for the density of states, spin-polarised): 10 min on 16 vCPUs (AMD EPYC)."]}}